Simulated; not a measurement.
{"series": "β-hydride elimination, as the reaction changes (crystal: Si; face: (001)-2×1; cover of the other sites: none; site: the two atoms of one dimer; other atom's group: H; top layers: with its top layer of Ge)", "what_changes": "the reaction", "about": "These values are gathered from the members' own records, and the series may have further members that aren't given here. A pair of members is compared in the methods that have both. The methods disagree on it if two put it in opposite orders, each by more than any stated margin, and it's otherwise too close to tell if one is within that margin. Signs are counted likewise. A percentage is null where the mean size is within the margin. Agreement between methods doesn't show that they're right.", "quantities": [{"quantity": "the barrier from the lowest earlier minimum on the surface to the saddle, in eV", "methods_and_checks": ["Plane-wave PAW DFT on slabs in the DFT code, with no zero-point terms. A learned potential proposed the structures, r²SCAN+rVV10 converged them, and any other method is a single point on those. Too few measurements were found to check this sort of step. Against 2 barriers to ethylene's leaving from ethyl groups on Si(001), with and without Ge, with zero-point terms added and the lowest of our mechanisms for each, r²SCAN+rVV10 was off by 0.06 eV on average (3% of their mean size), and too high in 1. On the same structures the error was 0.17 eV (9%) in HSE06-D3(BJ), 0.16 eV (8%) in rev-vdW-DF2, 0.59 eV (31%) in RPBE. Both references rest on desorption peaks with an assumed prefactor, and are uncertain by about 15%. RPBE has no dispersion term, so can put a state that dispersion binds, as it does a large adsorbed molecule, far too high. The methods' agreement is therefore also counted without it."], "members": [{"member": "AsHC(CH₃)₃* → AsH* + H* + CH₂C(CH₃)₂(g), at the two atoms of one dimer (Ge–AsHC(CH₃)₃ and Ge–H)", "note": "No path was found."}, {"member": "B(C₂H₅)₂* → BC₂H₅* + H* + C₂H₄(g), at the two atoms of one dimer (Ge–B(C₂H₅)₂ and Ge–H)", "note": "Only a part of the step has a saddle."}, {"member": "C(CH₃)₃* → H* + CH₂C(CH₃)₂(g), at the two atoms of one dimer (Ge–C(CH₃)₃ and Ge–H)", "note": "Its own record lists a doubt.", "r²SCAN+rVV10": 1.9, "HSE06-D3(BJ)": 2.06, "rev-vdW-DF2": 1.78, "RPBE": 1.87}, {"member": "C₂H₅* → H* + C₂H₄(g), at the two atoms of one dimer (Ge–C₂H₅ and Ge–H)", "note": "Its own record lists a doubt.", "r²SCAN+rVV10": 1.8, "HSE06-D3(BJ)": 1.98, "rev-vdW-DF2": 1.69, "RPBE": 1.73}, {"member": "PHC(CH₃)₃* → PH* + H* + CH₂C(CH₃)₂(g), at the two atoms of one dimer (Ge–PHC(CH₃)₃ and Ge–H)", "r²SCAN+rVV10": 2.25, "HSE06-D3(BJ)": 2.49, "rev-vdW-DF2": 2.16, "RPBE": 2.09}], "agreement": {"margin": 0.03, "all methods but RPBE": {"on_each_member's_sign": {"agree": 3, "disagree": 0}, "on_each_pair's_order": {"agree": 3, "disagree": 0}}, "all methods": {"on_each_member's_sign": {"agree": 3, "disagree": 0}, "on_each_pair's_order": {"agree": 3, "disagree": 0}}, "HSE06-D3(BJ) against r²SCAN+rVV10": {"on_each_member's_sign": {"agree": 3, "disagree": 0}, "on_each_pair's_order": {"agree": 3, "disagree": 0}, "mean_difference": 0.193, "mean_absolute_difference_as_percent_of_the_mean_size": 9.7, "mean_absolute_difference_in_changes_between_members_as_percent_of_their_mean_size": 17.8}, "rev-vdW-DF2 against r²SCAN+rVV10": {"on_each_member's_sign": {"agree": 3, "disagree": 0}, "on_each_pair's_order": {"agree": 3, "disagree": 0}, "mean_difference": -0.107, "mean_absolute_difference_as_percent_of_the_mean_size": 5.4, "mean_absolute_difference_in_changes_between_members_as_percent_of_their_mean_size": 6.7}, "RPBE against r²SCAN+rVV10": {"on_each_member's_sign": {"agree": 3, "disagree": 0}, "on_each_pair's_order": {"agree": 3, "disagree": 0}, "mean_difference": -0.0867, "mean_absolute_difference_as_percent_of_the_mean_size": 4.4, "mean_absolute_difference_in_changes_between_members_as_percent_of_their_mean_size": 28.9}}}, {"quantity": "the largest rise on the whole way from the reactants to the products, any desorption included, in eV", "methods_and_checks": ["Plane-wave PAW DFT on slabs in the DFT code, with no zero-point terms. A learned potential proposed the structures, r²SCAN+rVV10 converged them, and any other method is a single point on those. Too few measurements were found to check this sort of step. Against 2 barriers to ethylene's leaving from ethyl groups on Si(001), with and without Ge, with zero-point terms added and the lowest of our mechanisms for each, r²SCAN+rVV10 was off by 0.06 eV on average (3% of their mean size), and too high in 1. On the same structures the error was 0.17 eV (9%) in HSE06-D3(BJ), 0.16 eV (8%) in rev-vdW-DF2, 0.59 eV (31%) in RPBE. Both references rest on desorption peaks with an assumed prefactor, and are uncertain by about 15%. RPBE has no dispersion term, so can put a state that dispersion binds, as it does a large adsorbed molecule, far too high. The methods' agreement is therefore also counted without it."], "members": [{"member": "AsHC(CH₃)₃* → AsH* + H* + CH₂C(CH₃)₂(g), at the two atoms of one dimer (Ge–AsHC(CH₃)₃ and Ge–H)", "note": "No path was found."}, {"member": "B(C₂H₅)₂* → BC₂H₅* + H* + C₂H₄(g), at the two atoms of one dimer (Ge–B(C₂H₅)₂ and Ge–H)", "note": "Its own record lists a doubt. Its largest rise ends at a product far above its lowest.", "r²SCAN+rVV10": 2.44, "HSE06-D3(BJ)": 2.64, "rev-vdW-DF2": 2.29, "RPBE": 2.1}, {"member": "C(CH₃)₃* → H* + CH₂C(CH₃)₂(g), at the two atoms of one dimer (Ge–C(CH₃)₃ and Ge–H)", "note": "Its own record lists a doubt.", "r²SCAN+rVV10": 1.9, "HSE06-D3(BJ)": 2.06, "rev-vdW-DF2": 1.94, "RPBE": 1.87}, {"member": "C₂H₅* → H* + C₂H₄(g), at the two atoms of one dimer (Ge–C₂H₅ and Ge–H)", "note": "Its own record lists a doubt.", "r²SCAN+rVV10": 1.94, "HSE06-D3(BJ)": 2.1, "rev-vdW-DF2": 2.0, "RPBE": 1.73}, {"member": "PHC(CH₃)₃* → PH* + H* + CH₂C(CH₃)₂(g), at the two atoms of one dimer (Ge–PHC(CH₃)₃ and Ge–H)", "r²SCAN+rVV10": 2.25, "HSE06-D3(BJ)": 2.49, "rev-vdW-DF2": 2.16, "RPBE": 2.09}], "agreement": {"margin": 0.03, "all methods but RPBE": {"on_each_member's_sign": {"agree": 4, "disagree": 0}, "on_each_pair's_order": {"agree": 6, "disagree": 0}}, "all methods": {"on_each_member's_sign": {"agree": 4, "disagree": 0}, "on_each_pair's_order": {"agree": 4, "disagree": 1, "too_close_to_tell": 1}}, "HSE06-D3(BJ) against r²SCAN+rVV10": {"on_each_member's_sign": {"agree": 4, "disagree": 0}, "on_each_pair's_order": {"agree": 6, "disagree": 0}, "mean_difference": 0.19, "mean_absolute_difference_as_percent_of_the_mean_size": 8.9, "mean_absolute_difference_in_changes_between_members_as_percent_of_their_mean_size": 14.5}, "rev-vdW-DF2 against r²SCAN+rVV10": {"on_each_member's_sign": {"agree": 4, "disagree": 0}, "on_each_pair's_order": {"agree": 6, "disagree": 0}, "mean_difference": -0.035, "mean_absolute_difference_as_percent_of_the_mean_size": 4.0, "mean_absolute_difference_in_changes_between_members_as_percent_of_their_mean_size": 39.4}, "RPBE against r²SCAN+rVV10": {"on_each_member's_sign": {"agree": 4, "disagree": 0}, "on_each_pair's_order": {"agree": 4, "disagree": 1, "too_close_to_tell": 1}, "mean_difference": -0.185, "mean_absolute_difference_as_percent_of_the_mean_size": 8.7, "mean_absolute_difference_in_changes_between_members_as_percent_of_their_mean_size": 50.8}}}, {"quantity": "the reaction energy, in eV", "methods_and_checks": ["Plane-wave PAW DFT on slabs in the DFT code, with no zero-point terms. A learned potential proposed the structures, r²SCAN+rVV10 converged them, and any other method is a single point on those. Too few measurements were found to check this sort of step. Against 2 barriers to ethylene's leaving from ethyl groups on Si(001), with and without Ge, with zero-point terms added and the lowest of our mechanisms for each, r²SCAN+rVV10 was off by 0.06 eV on average (3% of their mean size), and too high in 1. On the same structures the error was 0.17 eV (9%) in HSE06-D3(BJ), 0.16 eV (8%) in rev-vdW-DF2, 0.59 eV (31%) in RPBE. Both references rest on desorption peaks with an assumed prefactor, and are uncertain by about 15%. RPBE has no dispersion term, so can put a state that dispersion binds, as it does a large adsorbed molecule, far too high. The methods' agreement is therefore also counted without it."], "members": [{"member": "AsHC(CH₃)₃* → AsH* + H* + CH₂C(CH₃)₂(g), at the two atoms of one dimer (Ge–AsHC(CH₃)₃ and Ge–H)", "r²SCAN+rVV10": 0.91, "HSE06-D3(BJ)": 1.03, "rev-vdW-DF2": 0.91, "RPBE": 0.13}, {"member": "B(C₂H₅)₂* → BC₂H₅* + H* + C₂H₄(g), at the two atoms of one dimer (Ge–B(C₂H₅)₂ and Ge–H)", "note": "Its own record lists a doubt. Its largest rise ends at a product far above its lowest.", "r²SCAN+rVV10": 1.59, "HSE06-D3(BJ)": 1.77, "rev-vdW-DF2": 1.61, "RPBE": 1.48}, {"member": "C(CH₃)₃* → H* + CH₂C(CH₃)₂(g), at the two atoms of one dimer (Ge–C(CH₃)₃ and Ge–H)", "note": "Its own record lists a doubt.", "r²SCAN+rVV10": 1.53, "HSE06-D3(BJ)": 1.64, "rev-vdW-DF2": 1.42, "RPBE": 0.6}, {"member": "C₂H₅* → H* + C₂H₄(g), at the two atoms of one dimer (Ge–C₂H₅ and Ge–H)", "note": "Its own record lists a doubt.", "r²SCAN+rVV10": 1.62, "HSE06-D3(BJ)": 1.73, "rev-vdW-DF2": 1.49, "RPBE": 1.04}, {"member": "PHC(CH₃)₃* → PH* + H* + CH₂C(CH₃)₂(g), at the two atoms of one dimer (Ge–PHC(CH₃)₃ and Ge–H)", "r²SCAN+rVV10": 1.26, "HSE06-D3(BJ)": 1.4, "rev-vdW-DF2": 1.26, "RPBE": 0.47}], "agreement": {"margin": 0.03, "all methods but RPBE": {"on_each_member's_sign": {"agree": 5, "disagree": 0}, "on_each_pair's_order": {"agree": 9, "disagree": 0, "too_close_to_tell": 1}}, "all methods": {"on_each_member's_sign": {"agree": 5, "disagree": 0}, "on_each_pair's_order": {"agree": 9, "disagree": 0, "too_close_to_tell": 1}}, "HSE06-D3(BJ) against r²SCAN+rVV10": {"on_each_member's_sign": {"agree": 5, "disagree": 0}, "on_each_pair's_order": {"agree": 9, "disagree": 0, "too_close_to_tell": 1}, "mean_difference": 0.132, "mean_absolute_difference_as_percent_of_the_mean_size": 9.6, "mean_absolute_difference_in_changes_between_members_as_percent_of_their_mean_size": 9.7}, "rev-vdW-DF2 against r²SCAN+rVV10": {"on_each_member's_sign": {"agree": 5, "disagree": 0}, "on_each_pair's_order": {"agree": 9, "disagree": 0, "too_close_to_tell": 1}, "mean_difference": -0.044, "mean_absolute_difference_as_percent_of_the_mean_size": 3.8, "mean_absolute_difference_in_changes_between_members_as_percent_of_their_mean_size": 23.4}, "RPBE against r²SCAN+rVV10": {"on_each_member's_sign": {"agree": 5, "disagree": 0}, "on_each_pair's_order": {"agree": 9, "disagree": 0, "too_close_to_tell": 1}, "mean_difference": -0.638, "mean_absolute_difference_as_percent_of_the_mean_size": 46.2, "mean_absolute_difference_in_changes_between_members_as_percent_of_their_mean_size": 105.7}}}]}